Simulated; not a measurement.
{"formula": "RbNaIn2I8", "space_group": "P-3", "property": "Bader charges", "method": {"name": "r²SCAN+rVV10, with Bader's analysis of the density", "program": "our DFT code", "known_error": "In our tests on over 100 crystals, our DFT code's and VASP's mean charges of an element differed by 0.01 e in the median, and by about 0.3 e at most, in perchlorates, where our DFT code's match a calculation with all the electrons."}, "notes": ["A Bader charge is not an oxidation state: in a salt it's usually smaller, and in an alloy it also counts how the atoms share the space.", "Our own script averages the atoms' charges, and gives any maximum of the density on a bond between two like atoms of a non-metal or metalloid to those atoms.", "The values leave out spin–orbit coupling.", "The remaining notes are on the crystal's structure and ground state.", "The gap of a halide in r²SCAN+rVV10 is typically 25 to 35% too narrow, by our tests.", "With spin–orbit coupling a gap in r²SCAN+rVV10 is usually too narrow, so it needn't be nearer the real one than the gap without."], "values": {"mean_charges_e": {"Rb": 0.89, "Na": 0.86, "In": 1.15, "I": -0.51}, "mean_basin_volumes_Å3": {"Rb": 36.1, "Na": 9.8, "In": 21.7, "I": 53.3}}, "structure": {"cell": {"a": 7.467, "c": 10.73}, "sites": [["Rb", "1a", 0, 0, 0], ["Na", "1b", 0, 0, 0.5], ["In", "2d", "1/3", "2/3", 0.2487], ["I", "2d", "1/3", "2/3", -0.0052], ["I", "6g", 0.0224, 0.3437, 0.6774]], "relaxed_in": "r²SCAN+rVV10", "starting_structure": "a calculated one from the Alexandria database"}, "ground_state": {"method": "r²SCAN+rVV10", "program": "our DFT code", "energy_above_hull_meV_per_atom": 15, "magnetic_order": "none"}, "run_times": {"this_property": ["Our DFT code, r²SCAN+rVV10 single point with Bader charges (12 atoms, 81 k-points): 14 s on 16 vCPUs (Intel Xeon)."]}}